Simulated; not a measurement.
{"formula": "V3Mn2Fe", "space_group": "P4/mmm", "property": "relaxed structure and formation energy", "method": {"name": "r²SCAN", "program": "dft", "known_error": "On magnetic metals in our tests, it missed measured formation enthalpies by 0.08 eV per atom and volumes by 2% on average. Its competing phases and elements may have used any of our builds. Put on one zero, their energies agreed within 0.13 meV per atom in nine of ten, but about one magnetic run in fifty ended in another state."}, "notes": ["A learned potential took the relaxation's first steps, and DFT finished it. No distortion of lower symmetry was looked for, except any that an order of spins or orbitals brings, so the crystal may be unstable against one.", "The hull is built from a list of measured and predicted phases of these elements, in the same method. Most of those were relaxed by a learned potential and then loosely by DFT, which in a few left the potential's cell as it was.", "In our tests the cohesive energies of 22 transition metals missed by 0.4 eV per atom on average, and a compound carries its elements' errors in proportion.", "The states at the Fermi level are averaged over about 0.1 eV.", "A label such as V1 counts that element's sites, in the structure's order.", "The formation energy is relative to bcc V, antiferromagnetic δ-Mn (lower in r²SCAN than its usual form) and ferromagnetic bcc Fe.", "Our list of phases has no other structure of this formula, so none was compared.", "r²SCAN puts the magnetic metals Cr, Fe and Co too low in energy beside many of their compounds, so one that has been made can seem unstable, most of all where that element is among its competing phases. In our tests, the formation energies of CoSb, Co₂P, Zr₂Co, HfCo₂, FeGe, FeSi and Cr₃Si lay about 0.1 to 0.2 eV per atom above measured ones, but those of Pt's alloys with Cr or Fe (CrPt₃, FePt, FePt₃ and Fe₃Pt) lay about as far below.", "r²SCAN can give a metal moments that are too large, or that the real one lacks, and can choose the wrong order.", "r²SCAN's large moments on V made several metals' volumes over 5% too large in our tests."], "values": {"formation_energy_eV_per_atom": -0.177, "energy_above_hull_meV_per_atom": 9, "cohesive_energy_eV_per_atom": 4.37, "band_gap_eV": 0.0, "states_at_fermi_level_per_eV_per_atom": 0.52, "unenhanced_sommerfeld_coefficient_mJ_per_K2_per_mol_of_atoms": 1.22, "density_g_per_cm3": 6.65, "volume_Å3_per_atom": 13.26, "magnetic_order": "ferrimagnetic", "kind_of_order_is_decided_in_this_method": true, "net_moment_μB_per_formula_unit": 1.17, "dimensions_of_bonding": 3, "is_polar": false, "nearest_neighbours_Å": {"V–Fe": 2.57, "V–Mn": 2.58}, "neighbours": {"V1": "8 Mn at 2.58 Å and 6 V (4 at 2.98 and 2 at 3.02 Å)", "V2": "4 Fe at 2.57 Å, 4 Mn at 2.60 Å and 6 V (1 at 2.94, 4 at 2.98 and 1 at 3.02 Å)", "Mn": "8 V (4 at 2.58 and 4 at 2.60 Å), 5 Mn at 2.98 Å and 1 Fe at 3.00 Å", "Fe": "8 V at 2.57 Å, 4 Fe at 2.98 Å and 2 Mn at 3.00 Å"}, "lowest_mixture_of_other_formulas": [{"formula": "VMn", "space_group": "Pm-3m", "share_of_atoms": 0.667, "formation_energy_eV_per_atom": -0.224, "structure_is_from": "the Materials Project"}, {"formula": "VFe2", "space_group": "I4/mmm", "share_of_atoms": 0.2, "formation_energy_eV_per_atom": -0.127, "structure_is_by_analogy": true}, {"formula": "V3Fe", "space_group": "P4/mmm", "share_of_atoms": 0.133, "formation_energy_eV_per_atom": -0.085, "structure_is_by_analogy": true}], "energy_above_that_mixture_meV_per_atom": 9}, "structure": {"cell": {"a": 2.977, "c": 8.978}, "sites": [["V", "1a", 0, 0, 0], ["V", "2g", 0, 0, 0.3364], ["Mn", "2h", 0.5, 0.5, 0.1661], ["Fe", "1d", 0.5, 0.5, 0.5]], "relaxed_in": "r²SCAN", "before_relaxation": {"source": "a calculated one from the Alexandria database", "space_group": "P4/mmm", "cell": {"a": 2.872, "c": 8.593}, "sites": [["V", "1a", 0, 0, 0], ["V", "2g", 0, 0, 0.3314], ["Mn", "2h", 0.5, 0.5, 0.1679], ["Fe", "1d", 0.5, 0.5, 0.5]]}}, "run_times": {"relaxation_and_ground_state": ["The learned potential PET-OMat, first guess at the structure, which DFT may not use (6 atoms): 7 s on 4 vCPUs (AMD EPYC).", "r²SCAN single point (6 atoms, 128 k-points, spin-polarised): 17 s on 4 vCPUs (AMD EPYC).", "r²SCAN relaxation, 2 runs (6 atoms, 486 k-points): 14 s (7 steps) and 25 s (spin-polarised, 8 steps) on 4 vCPUs (AMD EPYC).", "r²SCAN single point, 28 runs: from 7 s (6 atoms, 588 k-points, light settings) to 33 s (6 atoms, 588 k-points, spin-polarised, light settings) on 4 vCPUs (AMD EPYC), summing to 9.2 min.", "r²SCAN single point, 13 runs (12 atoms, spin-polarised): from 10 s (294 k-points, light settings) to 27 s (576 k-points) on 16 vCPUs (AMD EPYC), summing to 3.5 min.", "r²SCAN relaxation, 2 runs (12 atoms, 280 k-points, spin-polarised, 9 steps): 3.1 to 3.7 min each on 16 vCPUs (AMD EPYC).", "r²SCAN single point with band energies (6 atoms, 1,152 k-points, bands at 247 k-points, spin-polarised): 14 s on 16 vCPUs (AMD EPYC).", "Together these used 3.5 vCPU-hours."]}}